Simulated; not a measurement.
{"formula": "Li2BiIrO6", "space_group": "R3", "property": "Mössbauer parameters", "of": {"nucleus": "193Ir"}, "method": {"name": "r²SCAN", "program": "dft", "known_error": "These runs use the DFT code's usual PAW data, as the ground state did."}, "notes": ["The hyperfine field rests on the calculated magnetic order, leaves out its orbital and dipolar parts, which can be as large, and isn't given as a value. It has hardly been tested at this nucleus, and may be several times off.", "Spin–orbit coupling is left out, which can move the gradients at and beside Bi and Ir. In our tests it moved some heavy elements' by next to nothing, and Bi's in Bi₂Se₃ by over half.", "The gradients are those of the magnetic state, whose order, uneven filling of the orbitals or slight distortion can give a site a gradient or an asymmetry that the structure's symmetry forbids.", "The gradient at Ir depends on how its open d shell is filled, which spin–orbit coupling, left out here, can change. In our tests on four salts of Fe with nearly degenerate d orbitals, the splittings were mostly 1.6 to 3 times too large.", "The remaining notes are on the crystal's structure and ground state.", "The magnetic orders were compared without spin–orbit coupling, which is strong on Ir, and can change which is lowest.", "r²SCAN can choose the wrong magnetic order, or give one to a crystal that really has none."], "caution": "The crystal's structure or ground state is in some doubt; see the notes after the results.", "structure": {"cell": {"a": 5.206, "c": 13.912}, "sites": [["Li", "3a", 0, 0, 0], ["Li", "3a", 0, 0, 0.498], ["Bi", "3a", 0, 0, 0.2147], ["Ir", "3a", 0, 0, 0.7057], ["O", "9b", 0.0183, 0.3244, 0.7753], ["O", "9b", 0.0165, 0.7185, 0.616]], "relaxed_in": "r²SCAN", "starting_structure": "a calculated one from the Alexandria database"}, "values": {"sites": {"Ir": {"isomer_shift_mm_per_s": 0.53, "quadrupole_splitting_mm_per_s": 0.42, "Vzz_1e21_V_per_m2": 2.74, "asymmetry": 0, "Vzz_axis": "along c", "contact_hyperfine_field_T": null}}}, "ground_state": {"method": "r²SCAN", "program": "dft", "energy_above_hull_meV_per_atom": 43, "magnetic_order": "ferromagnetic"}, "notes_on_the_results": {"notes": ["The parameters are for atoms at rest. Velocities are for the γ ray of 73 keV. The splitting has the sign of eQVzz, for the ground level's tabulated quadrupole moment Q of +751 mb (Stone, IAEA, INDC(NDS)-0833, 2021).", "At Ir the calculation gives a contact hyperfine field of −69.0 T, counted as positive along the crystal's net spin moment.", "By Löwdin's projections in the DFT code, Ir's d orbitals hold 6.60 electrons, and dxy + dx²−y² − (dxz + dyz)/2 − dz² is +0.04, with z along the axis of Vzz. These counts move charge from anions to cations, so they compare only between sites with like neighbours, and to about 0.03 electron. A positive imbalance makes Vzz more positive, but uneven p orbitals, which aren't counted, often outweigh it.", "The isomer shift is against Ir metal, from the density at the nucleus by a straight line that is fitted to the measured shifts of 7 sites. So few sites make the known error itself unsure, and five of them are complex ions, which we calculated in salts of our own choice.", "The remaining notes are on the crystal's structure and ground state.", "Without a U, the gap in r²SCAN of a compound with moments on an open d shell can be several times too narrow."]}, "run_times": {"this_property": ["r²SCAN single point with electric field gradients (10 atoms, 7×7×7 k-mesh, spin-polarised): 64 s on 4 vCPUs (Intel Xeon).", "r²SCAN single point (10 atoms, 7×7×7 k-mesh, spin-polarised): 54 s on 4 vCPUs (Intel Xeon).", "Together these used 7.9 vCPU-minutes."]}}